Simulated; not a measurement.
{"material": "amorphous SiO₂/largely crystalline HfO₂ with an oxide layer of 50% Be and 50% In", "family": "dipole layers between amorphous silica and largely crystalline hafnia", "design": {"dopant": "Be", "codopant": "In", "share": 50}, "added_cations_1e14_per_cm2": {"Be": 3.63, "In": 3.63}, "method": "Learned potentials made this structure. NEP89 quenched the two films, and PET-MAD relaxed them, and then, with every mass set to 25 u, melted the middle of the stack at 5000 K, held it at 3200 K for 4.5 ps, cooled it to 1400 K in 9 ps and then to 100 K, and relaxed it. r²SCAN at 500 eV (PAW, Γ point, dipole correction) then relaxed it for up to 12 steps, towards 0.12 eV/Å. Atoms tagged 0 stayed where the potentials put them, and those tagged 2 moved as one body. The undoped stacks' and crystalline oxides' values were calculated beforehand in the DFT code, with the same PAW files. A threshold shift is the vacuum step of a blank, which is the same stack with a layer of HfO₂, less this stack's.", "check_against_measurements": "This method missed its check: for six elements, differences between mean shifts were 0.32 V off, where 0.25 was allowed and predicting no change gives 0.44. That supports a large change's direction, and not its size. The other quantities are unchecked. No measured shift was compared for Be. No measured shift was compared for In.", "limits": "There is no silicon channel, gate metal or fixed charge, and the layer was put at the interface by hand. The potentials have no explicit long-range electrostatics. PET-MAD's energies favour large dipoles more than r²SCAN's do, so it probably exaggerates differences between layers. The slab's free faces can set its gap. The melt's height is fixed by an assumed volume for each oxide, which the added thickness mostly repeats.", "note": "This is one small glass. Its step scatters from glass to glass by 0.6 to 1.2 V, depending on the layer, so only the mean of many is a prediction. A state's shares are as the DFT code divides it among the atoms, and another division would give other shares.", "zero_of_the_shifts": "The blank only adds HfO₂ to HfO₂, which should shift nothing, yet its vacuum step lies 0.26 ± 0.05 V from that of the stack with no layer, for an unknown cause. So the zero of these shifts is unsure by about that much, and those from the blank were mostly more negative than the measured ones. This layer's mean shift is negative from the blank and positive from the stack with no layer, so the calculation doesn't show which way it moves a threshold.", "threshold_shift_of_all_cells_V": {"mean": -0.078, "standard_error": 0.077, "cells": 125, "mean_from_the_stack_with_no_layer": 0.182}, "r2SCAN": {"vacuum_step_hafnia_less_silica_eV": -0.07, "slab_gap_eV": 3.157, "highest_filled_state_shares": {"Si": 0.01, "O": 0.95, "Hf": 0.0, "In": 0.04, "Be": 0.0}, "lowest_empty_state_shares": {"Si": 0.03, "O": 0.55, "Hf": 0.03, "In": 0.37, "Be": 0.02}, "threshold_shift_V": -1.708, "largest_force_left_eV_per_angstrom": 0.646, "dopants": {"Be": {"effective_coordination_number": 2.88, "oxygen_bond_angstrom": 1.563, "share_of_its_oxygens_on_Si": 0.25, "share_of_its_oxygens_on_Hf": 0.5}, "In": {"effective_coordination_number": 4.38, "oxygen_bond_angstrom": 2.103, "share_of_its_oxygens_on_Si": 0.33, "share_of_its_oxygens_on_Hf": 0.53}}, "Si_O_Si_bridges": 45, "oxygens_on_one_Si": 5, "O_O_bonds": 0}, "structure_from_the_learned_potentials": {"cell_angstrom": [10.5, 10.5, 28.0], "elements": "Si O O Si O O O O O O O O O O Si O O O O Si O Si O Si O O O Si O O Si O Si Si O O O O O Si O O Si Si Si Si Si O O O O O O Si Si O O O Si Si Si Si O O O O O O Si Si O O O O O Hf O O Hf Hf O O O Hf Hf O Hf O Hf O O Hf O O O O O O O O O O Hf Hf O Hf O Hf Hf Hf O O Hf O O O O O O O O Hf O O O O O O Hf O O Hf O Hf Hf O Hf O Hf Hf Hf O O O In O O O Be O Be O O In O In Be In Be O O O", "tags": "011000001100101101111111010100100110011011101011111001101100001100000110122221121212221222111222221221211121111121112211121121211222111122212122111111111111111111", "positions_angstrom": [[5.218, 5.362, 7.862], [1.646, 6.503, 11.544], [7.868, 3.893, 9.031], [4.324, 3.213, 5.973], [1.137, 1.319, 5.789], [6.629, 0.207, 5.991], [0.399, 10.289, 7.943], [4.559, 6.758, 7.303], [1.333, 4.587, 9.711], [2.19, 1.127, 12.544], [2.836, 3.386, 5.331], [2.194, 7.564, 6.519], [1.033, 8.369, 9.736], [7.838, 1.337, 8.109], [1.061, 3.099, 9.074], [8.079, 6.622, 9.316], [4.456, 1.588, 6.102], [9.116, 9.308, 9.742], [5.65, 6.466, 11.525], [8.795, 1.484, 12.046], [5.484, 5.134, 9.409], [4.418, 9.786, 9.351], [3.491, 0.23, 10.294], [6.56, 3.233, 13.355], [0.028, 6.51, 5.37], [8.816, 10.381, 12.24], [10.154, 7.907, 7.524], [1.166, 8.038, 11.316], [5.563, 3.87, 5.097], [4.366, 4.037, 7.396], [1.269, 2.294, 11.87], [4.326, 9.26, 6.15], [7.028, 4.199, 5.799], [8.306, 5.359, 8.5], [10.164, 8.256, 11.916], [3.38, 8.829, 8.515], [7.637, 2.713, 6.007], [5.284, 8.868, 10.421], [3.155, 6.35, 14.751], [1.472, 2.885, 6.068], [3.635, 4.816, 11.106], [7.447, 8.348, 11.798], [5.844, 8.031, 11.753], [0.607, 7.782, 6.201], [2.042, 4.985, 11.149], [0.201, 0.11, 6.322], [8.841, 9.015, 11.329], [5.991, 3.908, 11.93], [10.269, 2.038, 12.364], [7.138, 4.301, 14.412], [4.528, 10.466, 12.662], [1.792, 2.91, 7.659], [9.182, 0.542, 6.01], [5.232, 5.028, 11.021], [8.517, 2.415, 9.096], [9.522, 5.233, 7.42], [7.78, 2.201, 13.021], [1.479, 2.091, 10.272], [10.381, 8.952, 8.756], [7.81, 1.194, 6.507], [5.103, 0.162, 6.543], [3.623, 8.076, 7.09], [10.046, 2.703, 8.708], [8.35, 1.788, 10.542], [5.194, 0.178, 8.151], [0.514, 9.245, 5.486], [6.644, 5.122, 7.094], [0.252, 3.848, 5.594], [9.777, 5.136, 5.833], [3.171, 10.454, 11.871], [1.577, 3.848, 12.233], [8.309, 4.967, 5.111], [0.155, 1.972, 19.01], [5.441, 8.549, 21.078], [5.442, 5.83, 20.894], [1.944, 7.084, 22.476], [1.944, 5.831, 20.894], [7.154, 2.031, 19.104], [8.931, 6.166, 18.679], [5.439, 1.829, 22.467], [7.24, 4.738, 19.265], [3.689, 0.536, 22.832], [3.722, 9.953, 19.224], [7.19, 9.666, 21.364], [0.192, 4.422, 21.382], [1.938, 3.304, 21.085], [3.766, 8.764, 17.587], [7.188, 2.976, 22.901], [8.938, 1.829, 22.47], [8.941, 3.307, 21.089], [8.859, 2.386, 17.264], [3.751, 3.456, 17.527], [7.109, 9.97, 19.176], [7.19, 8.23, 22.898], [1.934, 0.58, 20.881], [8.945, 5.835, 20.9], [8.938, 0.582, 20.881], [1.943, 8.551, 21.078], [0.184, 7.258, 18.839], [0.189, 2.975, 22.903], [5.439, 0.578, 20.88], [5.491, 2.301, 17.212], [3.691, 4.419, 21.374], [1.914, 0.965, 18.813], [0.225, 4.736, 19.002], [5.456, 6.178, 18.77], [3.693, 8.232, 22.896], [1.954, 6.092, 18.692], [7.128, 3.493, 17.655], [0.153, 3.42, 17.352], [9.464, 6.71, 14.066], [3.617, 4.71, 19.222], [5.442, 7.082, 22.477], [3.456, 8.689, 15.267], [7.25, 7.277, 18.9], [3.702, 1.984, 19.019], [7.188, 0.534, 22.837], [3.694, 5.787, 22.849], [5.373, 10.092, 17.176], [8.945, 10.082, 17.35], [2.278, 4.997, 17.007], [3.692, 9.667, 21.36], [0.108, 3.832, 15.442], [3.646, 7.253, 18.966], [7.192, 5.788, 22.854], [1.949, 7.575, 17.037], [8.942, 8.553, 21.086], [0.234, 9.949, 19.223], [8.914, 0.949, 18.798], [5.442, 3.303, 21.082], [0.199, 5.788, 22.857], [1.938, 1.829, 22.468], [8.93, 7.661, 16.959], [5.433, 0.894, 18.764], [7.15, 8.829, 17.451], [0.289, 9.334, 15.334], [0.193, 9.669, 21.362], [0.186, 0.534, 22.837], [8.944, 7.086, 22.482], [0.136, 8.842, 17.515], [7.191, 4.421, 21.379], [1.973, 10.1, 17.281], [3.689, 2.976, 22.898], [0.196, 8.232, 22.896], [1.994, 10.419, 15.158], [1.914, 2.381, 17.28], [3.628, 3.66, 15.416], [5.43, 7.6, 17.224], [2.519, 7.426, 15.621], [2.252, 9.06, 12.013], [4.193, 2.4, 14.81], [5.466, 4.793, 17.367], [3.679, 0.963, 15.179], [8.912, 8.468, 14.738], [5.184, 8.116, 13.278], [9.019, 4.965, 14.911], [2.909, 4.987, 15.491], [5.357, 10.262, 14.529], [4.097, 7.538, 14.215], [5.487, 2.232, 14.032], [8.664, 4.927, 17.11], [7.11, 9.339, 15.296]]}, "structure_after_r2SCAN": {"cell_angstrom": [10.5, 10.5, 28.0], "elements": "Si O O Si O O O O O O O O O O Si O O O O Si O Si O Si O O O Si O O Si O Si Si O O O O O Si O O Si Si Si Si Si O O O O O O Si Si O O O Si Si Si Si O O O O O O Si Si O O O O O Hf O O Hf Hf O O O Hf Hf O Hf O Hf O O Hf O O O O O O O O O O Hf Hf O Hf O Hf Hf Hf O O Hf O O O O O O O O Hf O O O O O O Hf O O Hf O Hf Hf O Hf O Hf Hf Hf O O O In O O O Be O Be O O In O In Be In Be O O O", "tags": "011000001100101101111111010100100110011011101011111001101100001100000110122221121212221222111222221221211121111121112211121121211222111122212122111111111111111111", "positions_angstrom": [[5.218, 5.362, 7.862], [1.562, 6.503, 11.525], [7.829, 3.915, 9.015], [4.324, 3.213, 5.973], [1.137, 1.319, 5.789], [6.629, 0.207, 5.991], [0.399, 10.289, 7.943], [4.559, 6.758, 7.303], [1.454, 4.596, 9.688], [1.884, 1.044, 12.431], [2.836, 3.386, 5.331], [2.194, 7.564, 6.519], [1.044, 8.342, 9.694], [7.838, 1.337, 8.109], [1.029, 3.146, 9.044], [8.054, 6.658, 9.241], [4.456, 1.588, 6.102], [9.165, 9.409, 9.742], [5.809, 6.694, 11.378], [8.72, 1.643, 12.095], [5.47, 5.172, 9.397], [4.337, 9.872, 9.313], [3.336, 0.327, 10.174], [6.591, 3.565, 13.33], [0.028, 6.51, 5.37], [8.912, 10.531, 12.315], [10.154, 7.907, 7.524], [1.182, 8.062, 11.28], [5.563, 3.87, 5.097], [4.366, 4.037, 7.396], [1.139, 2.368, 11.828], [4.326, 9.26, 6.15], [7.028, 4.199, 5.799], [8.26, 5.376, 8.454], [10.198, 8.368, 11.88], [3.38, 8.829, 8.515], [7.637, 2.713, 6.007], [5.192, 9.047, 10.388], [2.623, 7.182, 14.39], [1.472, 2.885, 6.068], [3.72, 5.037, 11.203], [7.362, 8.739, 11.605], [5.812, 8.258, 11.69], [0.607, 7.782, 6.201], [2.118, 5.036, 11.141], [0.201, 0.11, 6.322], [8.867, 9.152, 11.328], [6.203, 4.207, 11.861], [10.149, 2.328, 12.428], [7.236, 4.544, 14.438], [4.392, 10.849, 12.552], [1.792, 2.91, 7.659], [9.182, 0.542, 6.01], [5.314, 5.255, 11.009], [8.5, 2.446, 9.082], [9.522, 5.233, 7.42], [7.608, 2.298, 13.026], [1.291, 2.106, 10.249], [10.381, 8.952, 8.756], [7.81, 1.194, 6.507], [5.103, 0.162, 6.543], [3.623, 8.076, 7.09], [10.007, 2.803, 8.642], [8.362, 1.847, 10.55], [5.194, 0.178, 8.151], [0.514, 9.245, 5.486], [6.644, 5.122, 7.094], [0.252, 3.848, 5.594], [9.777, 5.136, 5.833], [3.08, 10.542, 11.761], [1.699, 3.839, 12.18], [8.309, 4.967, 5.111], [-0.053, 3.015, 18.595], [5.199, 9.606, 20.636], [5.2, 6.887, 20.452], [1.702, 8.142, 22.033], [1.701, 6.888, 20.452], [6.937, 3.055, 18.566], [8.672, 7.161, 18.279], [5.197, 2.886, 22.025], [7.001, 5.736, 18.775], [3.447, 1.593, 22.39], [3.473, 10.989, 18.777], [6.948, 10.724, 20.922], [-0.051, 5.479, 20.939], [1.696, 4.361, 20.643], [3.483, 9.722, 17.202], [6.945, 4.033, 22.459], [8.696, 2.886, 22.028], [8.698, 4.364, 20.646], [8.721, 3.394, 16.792], [3.529, 4.475, 17.104], [6.836, 11.007, 18.734], [6.948, 9.288, 22.456], [1.692, 1.638, 20.438], [8.703, 6.892, 20.458], [8.695, 1.639, 20.439], [1.701, 9.608, 20.635], [-0.081, 8.272, 18.499], [-0.054, 4.033, 22.461], [5.197, 1.635, 20.438], [5.234, 3.296, 16.738], [3.448, 5.476, 20.932], [1.689, 1.963, 18.364], [-0.019, 5.746, 18.634], [5.217, 7.155, 18.334], [3.45, 9.29, 22.454], [1.697, 7.102, 18.324], [6.921, 4.486, 17.09], [-0.004, 4.46, 16.974], [8.35, 7.539, 13.634], [3.418, 5.745, 18.787], [5.199, 8.14, 22.034], [3.175, 9.502, 14.898], [6.997, 8.279, 18.517], [3.478, 3.018, 18.588], [6.945, 1.592, 22.394], [3.452, 6.845, 22.407], [5.075, 11.1, 16.716], [8.716, 11.073, 16.928], [1.933, 5.912, 16.682], [3.45, 10.724, 20.918], [0.141, 4.999, 15.024], [3.397, 8.264, 18.588], [6.95, 6.845, 22.412], [1.672, 8.514, 16.708], [8.7, 9.611, 20.644], [-0.008, 11.002, 18.798], [8.71, 1.988, 18.338], [5.199, 4.36, 20.64], [-0.043, 6.846, 22.415], [1.695, 2.886, 22.026], [8.675, 8.62, 16.606], [5.197, 1.929, 18.313], [6.907, 9.801, 17.08], [0.038, 10.024, 14.965], [-0.05, 10.726, 20.92], [-0.056, 1.591, 22.395], [8.702, 8.143, 22.04], [-0.12, 9.807, 17.153], [6.948, 5.478, 20.937], [1.688, 11.046, 16.854], [3.446, 4.034, 22.456], [-0.046, 9.289, 22.454], [1.693, 11.181, 14.704], [1.694, 3.351, 16.857], [3.321, 4.604, 14.996], [5.173, 8.609, 16.853], [2.168, 8.313, 15.281], [2.326, 9.06, 11.918], [3.862, 3.276, 14.51], [5.238, 5.799, 16.887], [3.247, 1.894, 14.784], [8.62, 9.358, 14.443], [4.998, 8.366, 13.07], [8.88, 5.859, 14.556], [2.314, 5.786, 15.074], [5.07, 11.25, 14.468], [3.745, 8.217, 13.889], [5.268, 2.873, 13.919], [8.521, 5.91, 16.693], [6.846, 10.246, 14.988]]}, "run_times": ["melt and quench of 2 cells with the learned potential PET-MAD, 64 runs (162 atoms): 2,107 to 5,176 s each on 4 vCPUs (AMD EPYC, Intel Xeon).", "r²SCAN relaxation, 128 runs (162 atoms): 114 to 849 s each on 16 vCPUs (AMD EPYC, Intel Xeon).", "HSE06 single point, 4 runs (162 atoms): 663 to 802 s each on 16 vCPUs (Intel Xeon)."]}